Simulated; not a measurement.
{"formula": "Ca4Al6WO16", "space_group": "I-4", "property": "band gap under pressure", "method": {"name": "r²SCAN, from cells of slightly less and more volume with the shape and atoms relaxed, at 0 K", "program": "dft", "known_error": "In our tests of r²SCAN on nine mostly stiff crystals without moments, the gap's dE/d ln V was on average 1.0 eV from the measured one and its dE/dP 7 meV per GPa, though a soft crystal's error per GPa can be many times that."}, "notes": ["The slopes leave out spin–orbit coupling, which can change them.", "The remaining notes are on the crystal's structure and ground state.", "In a wide-gap oxide of Ti, V, Nb, Ta, Mo or W, the gap in r²SCAN is typically 0 to 15% below the measured edge of absorption, by our tests."], "caution": "Some of these results are doubtful; see the notes after them.", "values": {"gap_slope_with_pressure_meV_per_GPa": 52.9, "gap_slope_with_log_volume_eV": -4.46, "least_direct_gap_slope_with_log_volume_eV": -4.46, "hydrostatic_bulk_modulus_GPa": 84.3}, "measured": ["Measured on Ca8(WO4)2Al12O24 (sodalite type): bulk modulus 59 GPa."], "structure": {"cell": {"a": 9.249, "c": 9.456}, "sites": [["Ca", "8g", 0.2137, 0.2494, 0.0164], ["Al", "2a", 0, 0, 0], ["Al", "2b", 0, 0, 0.5], ["Al", "8g", 0.0158, 0.2476, 0.7437], ["W", "2c", 0, 0.5, 0.25], ["O", "8g", 0.0153, 0.8434, 0.9024], ["O", "8g", 0.0209, 0.3448, 0.1412], ["O", "8g", 0.0688, 0.1496, 0.5942], ["O", "8g", 0.1484, 0.667, 0.7081]], "relaxed_in": "r²SCAN", "starting_structure": "a calculated one from the Alexandria database"}, "ground_state": {"method": "r²SCAN", "program": "dft", "energy_above_hull_meV_per_atom": 35, "band_gap_eV": 4.62, "band_gap_with_spin_orbit_eV": 4.62, "magnetic_order": "none"}, "notes_on_the_results": {"notes": ["With 2% less and more volume (steps of 0.02 in ln V), and the shape and atoms relaxed, the pressure changes by +1.75 and −1.62 GPa, which is a bulk modulus of 84.3 GPa. Each 1% of volume changes a by 0.39% and c by 0.22%.", "The r²SCAN gap changes by +90 meV when squeezed and by −88 meV when stretched, so dE/d ln V is −4.46 eV and dE/dP is 52.9 meV per GPa.", "The gap stays direct, so the least direct gap has nearly the same slope.", "Its elastic constants didn't settle whether the structure is mechanically stable, and these results are for it with its symmetry kept."]}, "run_times": {"this_property": ["r²SCAN relaxation in a fixed cell, 5 runs (27 atoms, 96 k-points): from 13 s (1 step) to 28 s (5 steps) on 16 vCPUs (AMD EPYC), summing to 1.8 min.", "r²SCAN single point with band energies, 2 runs (27 atoms, 3×3×3 k-mesh, bands at 14 k-points): 22 to 26 s each on 4 vCPUs (AMD EPYC).", "r²SCAN single point with band energies (27 atoms, 3×3×3 k-mesh, bands at 14 k-points): 9 s on 16 vCPUs (AMD EPYC).", "Together these used 34 vCPU-minutes."]}}